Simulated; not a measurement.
{"formula": "NbW6Mo", "space_group": "P4/mmm", "property": "orbital make-up of the electronic states", "method": {"name": "r²SCAN, with Löwdin's projections of the states", "program": "our DFT code", "known_error": "In our tests on 61 crystals, our DFT code and VASP agreed within 0.05 eV on a centre and 1 point on a share nine times in ten, but another choice of orbitals often changes a share by 10 to 60% of itself, and typically moves a centre by 0.1 eV, or by 0.3 for an early metal's d and 0.7 for a metal's p."}, "notes": ["Our DFT code projects the states on free atoms' orbitals, made orthogonal by Löwdin's method, and our own script averages over energy, so counts and shares are approximate.", "A shell's centre is the mean energy of the middle 80% of its filled states, over all its element's atoms, and its marks are the means around their 10% and 90% points. Its count includes its share of the bonds, so a formally empty shell has one too.", "Energies are from the Fermi level, and states are counted down to −17 eV. A shell may have gaps between its marks, so its centre is a mean and needn't be a level. Weight in a distant band can pull a mark far out, and the centre too.", "Densities of states are of both spins, and are converged to about 5%, except beside narrow peaks and in dips. Those at the Fermi level are averaged over about 0.1 eV, so beside a steep edge they take in its tail.", "The rest of the states lies in shells that aren't named, such as most elements' outer s, or in no orbital, as between the atoms. Most metals' empty p shells aren't projected on, so their neighbours' counts and shares take in part of that weight.", "These states are calculated without spin–orbit coupling, which would split W 5d."], "values": {"filled_shells": {"Nb 4d": {"electrons_per_atom": 4.3, "centre_eV": -2.77, "lower_mark_eV": -5.2, "upper_mark_eV": -1.0}, "W 5d": {"electrons_per_atom": 4.9, "centre_eV": -2.91, "lower_mark_eV": -5.0, "upper_mark_eV": -1.1}, "Mo 4d": {"electrons_per_atom": 5.2, "centre_eV": -3.01, "lower_mark_eV": -5.2, "upper_mark_eV": -1.2}}, "states_at_the_fermi_level_per_eV_per_atom": 0.35, "mean_states_per_eV_per_atom_in_ranges_from_the_fermi_level": {"−1.5 to 0 eV": 0.64, "−0.3 to 0 eV": 0.36, "0 to 0.3 eV": 0.36, "0 to 1.5 eV": 0.6}, "shares_at_the_fermi_level_percent": {"W 5d": 61, "Nb 4d": 11, "Mo 4d": 11, "the rest": 17}, "states_at_the_fermi_level_per_eV_per_atom_of_its_element": {"Nb 4d": 0.31, "W 5d": 0.28, "Mo 4d": 0.3}}, "structure": {"cell": {"a": 4.495, "c": 6.371}, "sites": [["Nb", "1a", 0, 0, 0], ["W", "1b", 0, 0, 0.5], ["W", "1c", 0.5, 0.5, 0], ["W", "4i", 0, 0.5, 0.2525], ["Mo", "1d", 0.5, 0.5, 0.5]], "relaxed_in": "r²SCAN", "starting_structure": "a calculated one from the Open Quantum Materials Database"}, "ground_state": {"method": "r²SCAN", "program": "our DFT code", "energy_above_hull_meV_per_atom": 9, "magnetic_order": "none"}, "notes_on_the_results": {"notes": ["Within 1.5 eV of the Fermi level the density of states, per eV and atom and averaged over about 0.1 eV, is highest (1.41) at the lower end of that range. Within 1.5 eV of the Fermi level it is lowest (0.35) at the Fermi level."]}, "run_times": {"this_property": ["Our DFT code, r²SCAN single point with density of states (8 atoms, 384 k-points, 2,475-point k-mesh for the density of states): 11 s on 16 vCPUs (AMD EPYC)."]}}